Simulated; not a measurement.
{"formula": "La4GaSe2S", "space_group": "P2/m", "property": "relaxed structure and formation energy", "method": {"name": "r²SCAN+rVV10", "program": "dft"}, "notes": ["A learned potential took the relaxation's first steps, and DFT finished it. No distortion of lower symmetry was looked for, except any that an order of spins or orbitals brings, so the crystal may be unstable against one.", "The hull is built from a list of measured and predicted phases of these elements, in the same method. Most of those were relaxed by a learned potential and then loosely by DFT, which in a few left the potential's cell as it was.", "The states at the Fermi level are averaged over about 0.1 eV.", "A label such as La1 counts that element's sites, in the structure's order.", "Our list of phases has no other structure of this formula, so none was compared."], "values": {"formation_energy_eV_per_atom": -1.902, "energy_above_hull_meV_per_atom": 44, "cohesive_energy_eV_per_atom": 5.46, "band_gap_eV": 0.0, "states_at_fermi_level_per_eV_per_atom": 0.5, "unenhanced_sommerfeld_coefficient_mJ_per_K2_per_mol_of_atoms": 1.18, "density_g_per_cm3": 5.98, "volume_Å3_per_atom": 28.29, "magnetic_order": "none", "dimensions_of_bonding": 3, "is_polar": false, "nearest_neighbours_Å": {"La–S": 3.0, "La–Ga": 3.01, "La–Se": 3.06}, "neighbours": {"La1": "2 S at 3.00 Å, 1 Ga at 3.01 Å and 3 Se (2 at 3.09 and 1 at 3.10 Å)", "La2": "1 S at 3.02 Å, 2 Ga at 3.03 Å and 3 Se (2 at 3.06 and 1 at 3.09 Å) [LaSSe₃, with angles of 88, 89, 91 and 179°]", "Ga": "6 La (2 at 3.01 and 4 at 3.03 Å) [octahedron]", "Se1": "6 La at 3.09 Å", "Se2": "6 La (4 at 3.06 and 2 at 3.10 Å)", "S": "6 La (4 at 3.00 and 2 at 3.02 Å)"}, "lowest_mixture_of_other_formulas": [{"formula": "La4GaSe3", "space_group": "Pm-3m", "share_of_atoms": 0.636, "formation_energy_eV_per_atom": -1.908, "structure_is_from": "Alexandria"}, {"formula": "LaS", "space_group": "Fm-3m", "share_of_atoms": 0.25, "formation_energy_eV_per_atom": -2.466, "structure_is_from": "the Materials Project"}, {"formula": "La3Ga2", "space_group": "C2/c", "share_of_atoms": 0.057, "formation_energy_eV_per_atom": -0.59, "structure_is_by_analogy": true}, {"formula": "La2Ga2Se", "space_group": "R-3m", "share_of_atoms": 0.057, "formation_energy_eV_per_atom": -1.447, "structure_is_from": "Alexandria"}], "energy_above_that_mixture_meV_per_atom": 44}, "structure": {"cell": {"a": 7.46, "b": 4.262, "c": 7.533, "beta": 109.08}, "sites": [["La", "2m", 0.2535, 0, 0.7607], ["La", "2n", 0.2509, 0.5, 0.2451], ["Ga", "1a", 0, 0, 0], ["Se", "1f", 0, 0.5, 0.5], ["Se", "1g", 0.5, 0, 0.5], ["S", "1e", 0.5, 0.5, 0]], "relaxed_in": "r²SCAN+rVV10", "before_relaxation": {"source": "a calculated one from the Alexandria database", "space_group": "P2/m", "cell": {"a": 7.479, "b": 4.274, "c": 7.553, "beta": 109.06}, "sites": [["La", "2m", 0.2556, 0, 0.7603], ["La", "2n", 0.2526, 0.5, 0.2464], ["Ga", "1a", 0, 0, 0], ["Se", "1f", 0, 0.5, 0.5], ["Se", "1g", 0.5, 0, 0.5], ["S", "1e", 0.5, 0.5, 0]]}}, "notes_on_the_results": {"notes": ["Through its 3 Se and 2 S, La1 shares edges with 8 La, and corners with 9 La (La–S/Se–La 89 to 180°). Through its 3 Se and 1 S, La2 shares edges with 5 La, and corners with 10 La (La–S/Se–La 88 to 180°). That count leaves out Ga.", "The formation energy is relative to double hcp La, α-Ga, trigonal Se and orthorhombic S₈.", "No lower state came from starting with parallel spins."], "on_the_method": {"known_error": "On compounds with a large volume per atom in our tests, it missed measured formation enthalpies by 0.06 eV per atom and volumes by 1.7% on average. Its competing phases and elements may have used any of our builds. Put on one zero, their energies agreed within 0.13 meV per atom in nine of ten, but about one magnetic run in fifty ended in another state."}}, "run_times": {"relaxation_and_ground_state": ["The learned potential PET-MAD, first guess at the structure, which DFT may not use (8 atoms): 18 s on 4 vCPUs (AMD EPYC).", "r²SCAN+rVV10 single point, 2 runs (8 atoms): 24 s (48 k-points, spin-polarised) and 24 s (128 k-points, light settings) on 4 vCPUs (Intel Xeon).", "r²SCAN+rVV10 single point, 3 runs (8 atoms): from 10 s (128 k-points, spin-polarised, light settings) to 12 s (384 k-points) on 16 vCPUs (Intel Xeon), summing to 33 s.", "r²SCAN+rVV10 relaxation (8 atoms, 168 k-points, 6 steps): 23 s on 16 vCPUs (Intel Xeon).", "r²SCAN+rVV10 single point with band energies (8 atoms, 224 k-points, bands at 311 k-points): 9 s on 16 vCPUs (AMD EPYC).", "Together these used 22 vCPU-minutes."]}}